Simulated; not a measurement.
{"formula": "BaLaGaS4", "space_group": "P2_1/m", "property": "effective masses", "method": {"name": "r²SCAN+rVV10 without spin–orbit coupling or phonons, as the bare bands' conductivity masses, averaged over each edge's carriers at 300 K", "program": "The DFT code and BoltzTraP2 26.3.1", "known_error": "In our tests against HSE06 with spin–orbit coupling, r²SCAN's mean masses were 8% off for the electrons of 12 semiconductors and 13% off for the holes of nine, which were mostly too light."}, "notes": ["A carrier's mass is the harmonic mean over directions.", "The distance to the next band is the least at one k-point, among the states within 0.1 eV of the edge.", "Coordinates of k are in the reciprocal axes of the conventional cell.", "The remaining notes are on the crystal's structure and ground state.", "The gap in r²SCAN+rVV10 is typically 20 to 30% too narrow, by our tests."], "structure": {"cell": {"a": 6.636, "b": 6.661, "c": 8.529, "beta": 108.08}, "sites": [["Ba", "2e", 0.2369, 0.25, 0.4342], ["La", "2e", 0.2712, 0.25, 0.9452], ["Ga", "2e", 0.723, 0.25, 0.8125], ["S", "2e", 0.9171, 0.25, 0.6379], ["S", "2e", 0.9212, 0.25, 0.0805], ["S", "4f", 0.4923, 0.5087, 0.7655]], "relaxed_in": "r²SCAN+rVV10", "starting_structure": "a calculated one from the Alexandria database"}, "values": {"electron_mass_mₑ": 0.69, "electron_masses_by_direction_mₑ": {"at 7° from [10−1]": 0.55, "along b": 0.68, "at 22° from [101]": 0.94}, "electron_density_of_states_mass_mₑ": 0.7, "effective_density_of_conduction_states_at_300_K_per_cm3": 1.5e+19, "conduction_bottom_at": "zone-boundary point k = (0.5, 0, 0)", "distance_to_the_next_conduction_band_eV": 0.98, "hole_mass_mₑ": 0.69, "hole_masses_by_direction_mₑ": {"along b": 0.26, "at 7° from a": 2.8, "at 7° from the normal to the ab plane": 5.5}, "hole_density_of_states_mass_mₑ": 1.4, "effective_density_of_valence_states_at_300_K_per_cm3": 4.2e+19, "valence_top_at": "Γ", "distance_to_the_next_valence_band_eV": 0.3}, "ground_state": {"method": "r²SCAN+rVV10", "program": "dft", "energy_above_hull_meV_per_atom": 4, "magnetic_order": "none"}, "run_times": {"this_property": ["r²SCAN+rVV10 single point with band energies, 6 runs (14 atoms, 24 k-points): from 9 s (bands at 53 k-points) to 18 s (bands at 320 k-points) on 16 vCPUs (AMD EPYC), summing to 91 s.", "BoltzTraP2, band interpolation and Boltzmann transport (14 atoms, 3 bands, 729 irreducible k-points): 21 s on 4 vCPUs (Intel Xeon).", "Together these used 26 vCPU-minutes."]}}